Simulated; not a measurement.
{"step": "Ta(CO)* → Ta* + CO*", "face": "Al₃Ta(110)", "about": "Part of a network of reactions for the thermal atomic layer deposition of Al3Ta on itself. The slab was cut from the crystal at rev-vdW-DF2's lattice (a = 3.846, c = 8.550 Å), and is 8.1 Å thick, with its lowest 57% of atoms held and Al outermost. In rev-vdW-DF2 it had the lowest surface energy of 23 endings of 9 low-index faces that aren't polar, each in its smallest cell, at chemical potentials midway between those of the film's equilibria with its two neighbouring solids. In rev-vdW-DF2's tests of this slab with Cl, CO and an adatom, a finer k-mesh than the energies' moved an energy of adsorption by up to 0.01 eV (0.7%), a wider cell (where the site was the same) by 0.01 eV (0.6%), and more held layers by 0.04 eV (2.3%), where the percentages are of those energies' mean size.", "method": "Plane-wave PAW DFT in our DFT code. rev-vdW-DF2 made the structures and vibrations, from starts that learned potentials proposed, and r²SCAN+rVV10, optB88-vdW and RPBE are single points on those structures. optB88-vdW is close kin to rev-vdW-DF2, so their agreement shows little, and RPBE has no dispersion, so it binds large fragments too weakly. A star marks what is adsorbed. Each fragment is alone in its cell on a clean face, where a film that grows is crowded and rough. Energies are electronic, with no zero-point energy unless they say so. The slab is Al66Ta18, with its lowest 48 atoms held, in a cell of 1.40 nm² by 25 Å, with a dipole correction. Its k-mesh is 2×2 shifted for structures and 3×3 for energies, which are extrapolated from a Gaussian smearing of 0.2 eV. Each energy had a search for lower electronic states. rev-vdW-DF2's also tested for a magnet, and the other methods have spin only where it found one. Wavenumbers are with the slab held still, so by the reduced mass the stretch of a bond to one of its atoms is too low, by up to about half where that atom is much the lighter. Reactants and products are each at their lowest found, and apart, from runs that aren't among those timed here. Atoms count as bonded within 1.22 times the sum of their covalent radii plus 0.1 Å, and hollows of different stacking aren't told apart.", "search": "The learned potential PET-MAD began 18 scans and 40 guesses with the bonds half made, and refined the lowest, which it also tried at 24 other places. Another learned potential climbed from 32 copies of the lowest tops. DFT tried 3 of the lowest paths, and a lower one may exist. Moves between sites and conformers are taken to be faster than the step. One calculator jumped between all these structures, which is the likely cause of any warning on its trajectory's energy.", "known_errors": ["Against 15 barriers of small molecules on Ru, Rh, Ir and NiAl, derived from measurements (three are those of functionals that match molecular beams, one of them RPBE), the mean absolute error was 0.41 eV (46% of the mean size) in rev-vdW-DF2, 0.50 (55%) in r²SCAN+rVV10, 0.35 (39%) in optB88-vdW and 0.16 (18%) in RPBE. On average rev-vdW-DF2 put the 7 from the gas 0.56 eV (77%) too low, the 5 splittings on the surface 0.29 eV (31%) too low and the 3 recombinations 0.28 eV (22%) too high. In rev-vdW-DF2, 29 differences between them of over 0.2 eV (0.87 on average) were 58% off, and 86% had the right sign. So rev-vdW-DF2 missed our pass mark (0.2 eV and 25%, with differences under 50% off and 85% right in sign). RPBE met it. Trends between faces are barely tested. No measured case had a halogen, a precursor or a large ligand, or was on Mo or a silicide.", "In all 26 whole reactions that were checked against tabulated enthalpies (of metal halides, carbonyls and RuO₄), all four methods put the way from the gaseous precursor to the film too far uphill, by a mean 1.6 to 1.9 eV a molecule (47% to 57% of the mean size). Their spread doesn't show this error, and how it's shared among the steps is unknown.", "A random 162 steps were searched again on PET-MAD alone, about three times as hard and from another seed. In rev-vdW-DF2 its top was over 0.1 eV lower (about 14% of a typical barrier) in 24, and that much higher in 11. Only 10 of the lower ones were converged saddles that lead to the products, and those were at most 0.5 eV lower.", "As a test of the program alone, VASP made r²SCAN+rVV10 single points on the same structures for 1099 steps of smaller fragments without spin. Its barriers differed from our DFT code's by a mean 0.004 eV (0.6% of their mean size), and by at most 0.03."], "outcome": "The top is a saddle that was converged on DFT's forces, with a negative curvature along its mode. DFT relaxations from its two sides gave the structures before and after it. Those could stop at 0.05 eV/Å, so either may be a shelf and no true minimum.", "top_above_the_reactants_eV": {"rev-vdW-DF2": 1.64, "r²SCAN+rVV10": 1.82, "optB88-vdW": 1.6, "RPBE": 1.45, "range": "0.37 eV, 23% of their mean size (0.22 eV without RPBE)"}, "reaction_energy_eV": {"rev-vdW-DF2": 1.26, "r²SCAN+rVV10": 1.44, "optB88-vdW": 1.28, "RPBE": 1.19, "range": "0.25 eV, 19% of their mean size (0.18 eV without RPBE)", "signs": "agree"}, "rates": {"about": "By transition-state theory, at kT/h over the highest in free energy of the top and the two sides, with no tunnelling, diffusion or count of equivalent paths. Where two fragments meet, a constant is per site, and is to be multiplied by both coverages. The adsorbate's atoms vibrate harmonically on a rigid slab, with imaginary modes and those under 50 cm⁻¹ raised to that, which understates the entropy of what is loosely bound.", "°C": [200, 300, 400], "forward": {"rev-vdW-DF2_zero_point_change_to_the_top_eV": -0.04, "rev-vdW-DF2_prefactor_over_the_top_at_300_°C_per_s": "6.0e+13", "log10_rate_constant_per_s": {"rev-vdW-DF2": [-3.4, -0.3, 1.9], "r²SCAN+rVV10": [-5.3, -1.9, 0.5], "optB88-vdW": [-3.0, 0.0, 2.1], "RPBE": [-1.3, 1.4, 3.3], "range": [4.0, 3.3, 2.8], "range_without_RPBE": [2.3, 1.9, 1.6]}}, "backward": {"rev-vdW-DF2_zero_point_change_to_the_top_eV": -0.03, "rev-vdW-DF2_prefactor_over_the_top_at_300_°C_per_s": "7.2e+12", "log10_rate_constant_per_s": {"rev-vdW-DF2": [9.2, 9.8, 10.3], "r²SCAN+rVV10": [9.1, 9.8, 10.3], "optB88-vdW": [9.7, 10.3, 10.7], "RPBE": [10.4, 10.9, 11.2], "range": [1.3, 1.1, 0.9], "range_without_RPBE": [0.6, 0.5, 0.4]}}}, "in_rev-vdW-DF2": {"apart": {"Ta(CO)*": "Ta to 5 Al and 1 Ta; C to 1 Al; O to 1 Al", "Ta*": "Ta to 6 Al and 1 Ta", "CO*": "C to 1 Ta"}, "along_the_path": {"before": {"eV_against_the_top_on_the_structures_mesh": -1.0, "parting_Ta1–C2_Å": 2.07, "bonded": "Ta to 5 Al and 1 Ta; C to 2 Al"}, "top": {"eV_against_the_top_on_the_structures_mesh": 0.0, "parting_Ta1–C2_Å": 3.27, "bonded": "Ta to 5 Al and 1 Ta; C to 2 Al"}, "after": {"eV_against_the_top_on_the_structures_mesh": -0.09, "parting_Ta1–C2_Å": 4.42, "bonded": "Ta to 5 Al and 1 Ta; C to 1 Al"}}, "at_the_top": {"bonds_to_the_slab_Å": {"Ta1–Ta(s)": [2.5], "Ta1–Al(s)": [2.67, 2.7, 2.8, 2.84, 3.15], "C2–Al(s)": [2.06, 2.52]}, "own_bonds_Å": {"C2–O3": 1.17}, "bader_charge_e": -1.13, "bader_charges_e": {"Ta1": -0.38, "C2": 0.34, "O3": -1.1}, "work_function_eV": {"clean": 4.01, "with_it": 4.3}, "d_band_centre_of_the_bonded_atoms_when_clean_eV": 0.47, "largest_move_of_a_slab_atom_Å": 0.28, "wavenumbers_cm-1": "86i 47 69 110 153 201 271 320 1795", "structure_Å": "Ta1 0.00 0.00 1.06; C2 -2.81 1.48 1.83; O3 -2.73 1.16 2.96; Ta(s) 0.32 -0.04 -1.42; Al(s) -2.38 -0.04 -1.00; Al(s) 1.60 -2.17 0.17; Al(s) -1.08 2.29 0.19; Al(s) -1.11 -2.31 0.24; Al(s) 1.62 2.10 0.16; Al(s) -3.82 2.10 0.15"}}, "run_times": ["a search for a fragment's poses with the learned potential PET-MAD (87 atoms): 415 s on 16 vCPUs (Intel Xeon).", "a search for a step's saddles with the learned potential PET-MAD (87 atoms): 2,030 s on 16 vCPUs (Intel Xeon).", "rev-vdW-DF2 search for a saddle and its ends in our DFT code, with the learned potential PET-MAD choosing the steps, 2 runs (87 atoms): 1,853 to 2,952 s each on 16 vCPUs (Intel Xeon).", "rev-vdW-DF2 relaxation of a slab in our DFT code (84 atoms): 35 s on 16 vCPUs (AMD EPYC).", "rev-vdW-DF2 single point on a slab in our DFT code, with a search for lower electronic states, 3 runs (84 to 87 atoms): 18 to 337 s each on 16 vCPUs (AMD EPYC, Intel Xeon).", "r²SCAN+rVV10 single point on a slab in our DFT code, with a search for lower electronic states, 2 runs (84 to 87 atoms): 126 to 133 s each on 16 vCPUs (AMD EPYC).", "optB88-vdW single point on a slab in our DFT code, with a search for lower electronic states, 2 runs (84 to 87 atoms): 29 to 49 s each on 16 vCPUs (AMD EPYC).", "RPBE single point on a slab in our DFT code, with a search for lower electronic states, 2 runs (84 to 87 atoms): 28 to 116 s each on 16 vCPUs (AMD EPYC, Intel Xeon).", "searches for saddles and their ends with a learned potential, and not DFT (87 atoms): 40 s on one shared H100.", "rev-vdW-DF2 force constants of an adsorbate by finite differences in our DFT code (87 atoms): 976 s on 16 vCPUs (Intel Xeon)."]}